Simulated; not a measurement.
{"formula": "K3AcNp2Se6", "space_group": "C2/m", "property": "magnetic ground state among collinear orders", "method": {"name": "r²SCAN+rVV10", "program": "dft", "known_error": "On compounds of Ce, Yb and the actinides in our tests, it told rightly whether a magnet has a net moment or is an antiferromagnet in 29 of 41, and gave moments to 30 of 43 that have no magnetic order."}, "notes": ["The moments are spins alone, and a site's is that within a sphere whose radius is about 0.4 of its atom's shortest bond.", "A label such as Se2 counts that element's sites, in the structure's order.", "The values with spin–orbit coupling rest on a further run, with no atom moved and the spins started along c. All the others leave it out. A small change in an actinide's spin doesn't show that the coupling matters little.", "A partly filled 5f shell has several states in r²SCAN, and a calculation can end in one that is up to 0.1 eV per atom above the lowest, with another gap and another ranking of the magnetic orders.", "The moments on neptunium are the spins alone, without the orbital moment, which opposes the spin and is usually as large or larger. The real moments on neptunium, and their order, may be quite different, or they may vanish.", "r²SCAN puts the filled 5f levels of neptunium too high and the empty ones too low, so the real gap may be much wider than r²SCAN's.", "With spin–orbit coupling a gap in r²SCAN+rVV10 is usually too narrow, so it needn't be nearer the real one than the gap without."], "caution": "Some of these results are doubtful; see the notes after them.", "structure": {"cell": {"a": 19.721, "b": 4.384, "c": 9.122, "beta": 106.2}, "sites": [["K", "2a", 0, 0, 0], ["K", "4i", 0.3344, 0, 0.6677], ["Ac", "2c", 0, 0, 0.5], ["Np", "4i", 0.3311, 0, 0.163], ["Se", "4i", 0.1635, 0, 0.6111], ["Se", "4i", 0.1753, 0, 0.0615], ["Se", "4i", 0.4888, 0, 0.2562]], "relaxed_in": "r²SCAN+rVV10", "starting_structure": "a calculated one from the Alexandria database"}, "values": {"magnetic_order": "ferromagnetic", "kind_of_order_is_decided_in_this_method": true, "net_moment_μB_per_formula_unit": 8.0, "magnetisation_T": 0.25, "site_moments_μB": {"Np": 3.76, "Se2": -0.04}, "with_spin_orbit": {"sizes_of_spin_moments_μB": {"Np": 3.62}, "net_spin_moment_μB_per_formula_unit": 7.75}, "without_it_on_the_same_k_points": {"sizes_of_spin_moments_μB": {"Np": 3.76}, "net_spin_moment_μB_per_formula_unit": 8.0}, "list_of_orders": [{"order": "parallel spins", "energy_meV_per_magnetic_atom": 0}, {"order": "spins opposed in none of the Np–Np pairs at 4.31 Å, all at 7.70 Å and none at 7.97 Å", "energy_meV_per_magnetic_atom": 0.8}, {"order": "spins opposed in none of the Np–Np pairs at 4.31 Å, all at 7.70 Å and all at 7.97 Å", "energy_meV_per_magnetic_atom": 1.2}, {"order": "spins opposed in all of the Np–Np pairs at 4.31 Å, all at 7.70 Å and all at 7.97 Å", "energy_meV_per_magnetic_atom": 3.5}]}, "ground_state": {"method": "r²SCAN+rVV10", "program": "dft", "energy_above_hull_meV_per_atom": 7}, "notes_on_the_results": {"notes": ["By their coarse meshes of k-points, the list's energies can be several meV off.", "This is the lowest state found from 11 collinear starts. The list's distances and energies, per Np, are from rougher runs with fewer k-points, on the structure relaxed from parallel spins. With the full k-points, and relaxed only where that promised a gain, the best other state lies 2.6 meV per Np higher. The list leaves out further states, from +3.5 up."]}}